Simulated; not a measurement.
{"formula": "Sr(OH)Br", "space_group": "C2/m", "property": "electric field gradients and quadrupole couplings", "method": {"name": "r²SCAN", "program": "dft", "known_error": "In our tests on 74 crystals, 83 quadrupole couplings of various elements lay typically 10% from the measured ones, and within 25% four times in five, though small ones can be far off."}, "notes": ["The gradients are for atoms at rest. Vzz is the tensor's principal value of largest size. A coupling is the size of eQVzz/h, for the isotope's tabulated quadrupole moment Q (Stone, IAEA, INDC(NDS)-0833, 2021).", "Our tests had no ²H. Where water or a CH₃, NH₃ or NH₄ group turns, a measured coupling is an average, and can be far smaller.", "The remaining notes are on the crystal's structure and ground state.", "The gap in r²SCAN is typically 20 to 30% too narrow, by our tests."], "structure": {"cell": {"a": 11.072, "b": 4.3, "c": 7.292, "beta": 106.85}, "sites": [["Sr", "4i", 0.1999, 0, 0.2733], ["O", "4i", 0.3503, 0, 0.5986], ["H", "4i", 0.4402, 0, 0.618], ["Br", "4i", 0.1072, 0, 0.8191]], "relaxed_in": "r²SCAN", "starting_structure": "a calculated one from the Materials Project"}, "values": {"sites": {"Sr": {"Vzz_1e21_V_per_m2": 6.47, "asymmetry": 0.65, "isotope": "87Sr", "quadrupole_coupling_size_MHz": 47.7, "highest_NQR_line_MHz": 7.67}, "O": {"Vzz_1e21_V_per_m2": 13.1, "asymmetry": 0.04, "isotope": "17O", "quadrupole_coupling_size_MHz": 8.11, "highest_NQR_line_MHz": 2.43}, "H": {"Vzz_1e21_V_per_m2": 4.53, "asymmetry": 0.0, "isotope": "2H", "quadrupole_coupling_size_MHz": 0.313, "highest_NQR_line_MHz": 0.235}, "Br": {"Vzz_1e21_V_per_m2": 1.9, "asymmetry": 0.02, "Vzz_axis": "along a (towards a neighbouring Sr)", "isotope": "79Br", "quadrupole_coupling_size_MHz": 14.1, "highest_NQR_line_MHz": 7.07}}}, "ground_state": {"method": "r²SCAN", "program": "dft", "energy_above_hull_meV_per_atom": 0, "magnetic_order": "none"}, "notes_on_the_results": {"notes": ["By Löwdin's projections, Br's p orbital along the axis of Vzz holds 1.81 electrons, and the two across it 1.83 each on average. These counts move charge from anions to cations, so they compare only between sites with like neighbours, and to about 0.03 electron. In our tests an imbalance of under 0.2 electron followed the gradient poorly."]}, "run_times": {"this_property": ["r²SCAN single point with electric field gradients (8 atoms, 240 k-points): 8 s on 4 vCPUs (AMD EPYC).", "r²SCAN single point (8 atoms, 240 k-points): 7 s on 4 vCPUs (AMD EPYC).", "Together these used 60 vCPU-seconds."]}}